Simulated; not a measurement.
{"formula": "In2(C2O4)(SeO3)2·4H2O", "space_group": "P-1", "property": "lattice thermal conductivity", "of": {"temperature_K": 600}, "method": {"name": "the phonons' Boltzmann equation with three-phonon, four-phonon and isotope scattering, and wave-like tunnelling between branches, on forces from r²SCAN+rVV10", "program": "The DFT code, phono3py 4.13 and FourPhonon 1.3, with our own scripts for the force constants", "known_error": "In our tests near 300 K, some in PBEsol, crystals that were too anharmonic for this method or had imaginary modes came out at 0.3 to 4 times the measured value."}, "notes": ["The crystal is taken as perfectly ordered, and any mixing of its elements on one kind of site, as in a solid solution, would usually lower the conductivity, and greatly if their masses differ widely.", "An element's sites are numbered in the order in which the structure lists them.", "Wavevectors q are in the reciprocal axes of the conventional cell.", "The remaining notes are on the crystal's structure and ground state.", "The gap in r²SCAN+rVV10 is typically 20 to 30% too narrow, by our tests."], "caution": "Some of these results are doubtful; see the notes after them.", "values": {"conductivity_W_per_m_K": null}, "structure": {"cell": {"a": 5.192, "b": 6.742, "c": 9.393, "alpha": 102.73, "beta": 102.87, "gamma": 105.68}, "sites": [["In", "2i", 0.1153, 0.0386, 0.3283], ["H", "2i", 0.1303, 0.6825, 0.7639], ["H", "2i", 0.1127, 0.4807, 0.908], ["H", "2i", 0.1969, 0.7042, 0.6075], ["H", "2i", 0.3808, 0.6902, 0.9914], ["C", "2i", 0.1476, 0.0824, 0.0182], ["Se", "2i", 0.4629, 0.6618, 0.3556], ["O", "2i", 0.0504, 0.6983, 0.6612], ["O", "2i", 0.1868, 0.6356, 0.9269], ["O", "2i", 0.2193, 0.1333, 0.9078], ["O", "2i", 0.2141, 0.1398, 0.5934], ["O", "2i", 0.2332, 0.7638, 0.2671], ["O", "2i", 0.2971, 0.1545, 0.1546], ["O", "2i", 0.4586, 0.7252, 0.5411]], "relaxed_in": "r²SCAN+rVV10", "starting_structure": "a calculated one from the Materials Project"}, "ground_state": {"method": "r²SCAN+rVV10", "program": "dft", "energy_above_hull_meV_per_atom": 37, "magnetic_order": "none"}, "notes_on_the_results": {"notes": ["The conductivity isn't settled, since at 600 K the calculated widths of its phonons are on average 83.9% of their frequencies, counting none as over 100%, and we trust this perturbation theory only up to 8%. Without four-phonon scattering, whose calculated rates are unsure once they are so high, the mean width would be 11.3%. The fitted force constants give no imaginary phonon.", "The mesh of phonons is too coarse for it. Much of the heat would pass by tunnelling between modes, which this method overestimates in a crystal of weakly bound layers, chains or molecules. The solution itself came to 1.56 W/(m K), as a mean over directions. That and the figures below may be far off, and count as no values. In our tests, crystals that were too anharmonic mostly came out at 0.4 to 0.9 times their measured conductivities, but CuI at 4 times. The force constants were fitted to the forces in 142 randomly displaced supercells, with Born charges found by perturbation theory with r²SCAN.", "By direction, the solution came to 1.43 W/(m K) along a, 1.41 along b and 1.42 along c, and its principal values are 0.90, 1.58 and 2.19. The lowest lies 40° from a. The lowest isn't settled, since much of it is tunnelling between modes, which this method overestimates across weakly bound layers or chains.", "The heat capacity is 3.01 MJ/(m³ K). In displacements as large as classical thermal motion's, the cubic forces are 23% of the harmonic ones. The strongest bonds set that figure, which says little of a loosely held atom. Over all the modes, most of which carry little heat, the phonons' widths are on average 83.9% of their frequencies, and would be 11.3% without four-phonon scattering. Four-phonon collisions make 80% of the scattering of those that carry the heat.", "Half of the heat is carried by phonons below 43 cm⁻¹, and nine tenths below 727, in a spectrum that reaches 3717 and whose widest gap runs from 1701 to 3003. Half is carried by free paths of over 0.58 nm, in modes that hold 0.25% of the heat capacity. Half is carried by phonons that are faster than 2.6 km/s, and half by those that live longer than 0.22 ps. These medians follow whichever modes still carry the heat, so more scattering can raise them.", "By frequency, in steps of 100 cm⁻¹ from zero, the shares of the heat are 79, 4, 3, 0, 0, 1, 2, 5 and 3%, with 3% above 900. By branch, counted from the lowest at each wavevector, the first 6 carry 9, 32, 27, 3, 1 and 1%, and the other 78 together 26%.", "These are the 8 modes with the largest shares of the heat on this mesh of 175 wavevectors, each with its number of equivalent wavevectors, its frequency, speed and lifetime, and their joint share: branch 3 at q = (0, 0, 1/5), ×2, 43 cm⁻¹, 5.5 km/s, 0.55 ps, 12.2%; branch 2 at q = (1/7, 0, −1/5), ×2, 27 cm⁻¹, 3.0 km/s, 1.1 ps, 9.4%; branch 3 at q = (1/7, 0, 0), ×2, 39 cm⁻¹, 3.8 km/s, 0.41 ps, 5.7%; branch 7 at q = (0, 0, 2/5), ×2, 82 cm⁻¹, 4.2 km/s, 0.30 ps, 3.4%; branch 2 at q = (1/7, −1/5, 0), ×2, 24 cm⁻¹, 2.2 km/s, 0.64 ps, 3.2%; branch 2 at q = (1/7, −1/5, 1/5), ×2, 31 cm⁻¹, 2.9 km/s, 0.40 ps, 2.9%; branch 1 at q = (0, 0, 1/5), ×2, 12 cm⁻¹, 1.8 km/s, 1.2 ps, 2.6%; branch 2 at q = (0, 0, 1/5), ×2, 16 cm⁻¹, 2.0 km/s, 0.80 ps, 2.4%. The modes nearest Γ also stand for the longer waves that the mesh misses, so their shares, and those of the lowest frequencies, depend on the mesh. The four-phonon rates are sampled at random, so the lifetime and share of a mode that is scattered mostly that way can be far off.", "It would be 25% higher without four-phonon scattering, the same with one isotope of each element, and the same by relaxation times, which treat every collision as resisting the flow. Tunnelling between modes gives 98% of it, or 1.5 W/(m K), which is left out of the shares of the heat above. In grains of 100 nm, whose walls scatter every phonon, it is 1.56 W/(m K), or 100% as much. That includes 1.5 W/(m K) of tunnelling, which was calculated again with the walls' scattering added to the modes' widths. Of the heat in those grains, tunnelling aside, half is carried below 43 cm⁻¹ and nine tenths below 729, and the lowest three branches carry 68%. Tunnelling isn't calculated again for the mean values without four-phonon scattering and with one isotope of each element, but is held at 1.5 W/(m K).", "By the fitted force constants, the lowest optical mode at Γ is 50 cm⁻¹, with 85% of its kinetic energy on O (39% on O4 and 32% on O5); and the lowest mode of the waves that double the cell, at q = (0, 1/2, 0), is 23 cm⁻¹, moving the atoms mostly along a, with 39% of its kinetic energy on O (10% on O5), 37% on In and 20% on Se. Under 40 cm⁻¹ the fit can be off by tens of cm⁻¹, and can hide a weak instability. A mode can be low because its atoms are heavy, so these shares needn't show which atom is held most loosely.", "At 600 K its phonons are strongly damped. Heat then also shifts their frequencies, which is left out, and can change the value by a third or more. The widths and the four-phonon share may be too high, and the conductivity too low, since the crystal has stiff bonds, with phonons up to 3717 cm⁻¹, and where such bonds swing, as in a molecular ion, this method can overstate four-phonon scattering. Hydrogen's zero-point motion is large, and its effect on the force constants is left out. In our test, r²SCAN gave LiH 1.5 times its measured conductivity, and NaH 3 times a pressed pellet's.", "A separate calculation of its harmonic spectrum, by frozen waves, found no imaginary mode at its own wavevectors."]}, "run_times": {"this_property": ["Drawing of randomly displaced supercells: 5 s on 4 vCPUs (Intel Xeon).", "r²SCAN+rVV10 single point, 146 runs: from 5 s (84 atoms, 4 k-points) to 43 s (140 atoms, 6 k-points) on 16 vCPUs, summing to 26 min.", "r²SCAN DFPT permittivity and Born charges with their ground state (28 atoms, 40 k-points, further k-points of its own for the field's response): 17 s on 16 vCPUs (Intel Xeon).", "phono3py and FourPhonon, phonon Boltzmann transport with three-phonon scattering and randomly sampled four-phonon processes, after a fit of force constants to given forces (28 atoms, 175 three-phonon q-points): 23 min on 32 vCPUs (AMD EPYC).", "Together these used 19 vCPU-hours."]}}